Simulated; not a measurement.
{"formula": "Ir3S8", "space_group": "R-3", "property": "surface energy and work function", "of": {"face": "(1 0 -1 1)", "terminations": ["S, with S at 0.14 Å and 2 Ir at 0.73 Å beneath it as cut", "2 S, with Ir at 0.63 Å beneath it as cut"]}, "method": {"name": "r²SCAN on a slab", "program": "dft", "known_error": "In our r²SCAN tests on four faces of Fe and Ni, work functions were 0.25 to 1.0 eV too low, and Fe's mean surface energy matched measurement; other magnets' are untested."}, "notes": ["Those differ slightly, which adds to the error of any difference between the runs, and can by itself fail a check.", "The slab was started in the crystal's magnetic order, and no other was tried at the face.", "The surface stress is rough: in our test on one face of a metal, it went from 0.8 to 1.9 N/m with the mesh and the thickness.", "The cut breaks 9.3 Ir–S (2.34 to 2.39 Å) bonds per nm², for the two new faces together.", "The slab's two sides differ, so its energy and stress are their means, and any pair of numbers is in the order of the terminations.", "The slab is bare and stoichiometric. A learned potential (PET-OMat) chose its cut and starting positions, from which r²SCAN relaxed it, with its middle held. A reconstruction may have been missed, and no other thickness was tried.", "The values leave out spin–orbit coupling.", "The remaining notes are on the crystal's structure and ground state.", "The ground state's two gaps alone don't show whether spin–orbit coupling has inverted the bands.", "r²SCAN can choose the wrong magnetic order, or give one to a crystal that really has none."], "caution": "The crystal's structure or ground state is in some doubt; see the notes after the results.", "structure": {"cell": {"a": 7.993, "c": 9.965}, "sites": [["Ir", "9d", 0.5, 0, 0.5], ["S", "6c", 0, 0, 0.129], ["S", "18f", 0.0207, 0.2641, 0.3678]], "relaxed_in": "r²SCAN", "starting_structure": "a calculated one from the Materials Project", "slab": {"atoms": 44, "thickness_A": 11.4, "surface_cell": {"a": 7.99, "b": 8.09, "gamma": 90.0}}}, "values": {"mean_surface_energy_J_per_m2": 0.94, "work_function_eV": [4.88, 5.54], "mean_tensile_surface_stress_averaged_over_directions_N_per_m": 2.1, "outer_atoms_move_out_from_slab_middle_A": [{"S": -0.07}, {"S": {"least": 0.0, "greatest": 0.1}}]}, "ground_state": {"method": "r²SCAN", "program": "dft", "energy_above_hull_meV_per_atom": 0, "magnetic_order": "antiferromagnetic"}, "notes_on_the_results": {"notes": ["The remaining notes are on the crystal's structure and ground state.", "Learned potentials relaxed some other structures of this formula and put them higher, and DFT didn't calculate them, so one may still be lower.", "In r²SCAN, a gap as narrow as this crystal's is often half the real one, or less."]}, "run_times": {"this_property": ["The learned potential PET-OMat, first guess at the structure, which DFT may not use (22 atoms): 9 s on 4 vCPUs (AMD EPYC).", "The learned potential PET-OMat, screening and relaxations of candidate slabs, 4 runs: from 49 s (at most 96 atoms, 1 face) to 5.7 min (at most 96 atoms, 7 faces) on 16 vCPUs, summing to 10 min.", "r²SCAN relaxation in a fixed cell, 3 runs (spin-polarised, cell with vacuum): from 6.9 min (66 atoms, 20 k-points, 6 steps) to 11 min (66 atoms, 20 k-points, 7 steps) on 16 vCPUs (AMD EPYC), summing to 26 min.", "r²SCAN single point, 5 runs (spin-polarised): from 1.9 min (22 atoms, 595 k-points) to 7.7 min (66 atoms, 35 k-points, cell with vacuum) on 16 vCPUs (AMD EPYC), summing to 20 min.", "r²SCAN single point (66 atoms, 35 k-points, spin-polarised, cell with vacuum): 31 min on 16 vCPUs (AMD EPYC).", "r²SCAN relaxation in a fixed cell (66 atoms, 20 k-points, spin-polarised, cell with vacuum, 8 steps): 2.0 h on 16 vCPUs (AMD EPYC).", "Together these used 55 vCPU-hours.", "These runs were for 3 cuts of its faces together."]}}